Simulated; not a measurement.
{"formula": "C12H32Br2CoO10", "space_group": "P-1", "property": "effective masses", "method": {"name": "r²SCAN+rVV10 without spin–orbit coupling or phonons, as the bare bands' conductivity masses, averaged over each edge's carriers at 300 K", "program": "The DFT code and BoltzTraP2 26.3.1"}, "notes": ["A carrier's mass is the harmonic mean over directions.", "The distance to the next band is the least at one k-point, among the states within 0.1 eV of the edge.", "The moments are held in their order, which a real crystal may have lost at 300 K. Another order, even of nearly the same energy, can halve or double a heavy mass.", "Values are capped at 50 mₑ. A heavier mass is only rough, and the interpolation's noise can make it far too light.", "The remaining notes are on the crystal's structure and ground state.", "Without a U, the gap in r²SCAN+rVV10 of a compound with moments on an open d shell can be several times too narrow.", "r²SCAN+rVV10 can choose the wrong magnetic order, or give one to a crystal that really has none."], "caution": "Some of these results are doubtful; see the notes after them.", "values": {"electron_mass_mₑ": "over 50", "electron_masses_by_direction_mₑ": {"at 7° from the normal to the ac plane": "over 50", "at 9° from a": "over 50", "at 11° from the normal to the ab plane": "over 50"}, "electron_density_of_states_mass_mₑ": 18, "effective_density_of_conduction_states_at_300_K_per_cm3": 1.9e+21, "distance_to_the_next_conduction_band_of_its_spin_eV": 1.21, "hole_mass_mₑ": "over 50", "hole_masses_by_direction_mₑ": {"at 10° from [110]": "over 50", "at 9° from [1−10]": "over 50", "at 4° from the normal to the ab plane": "over 50"}, "hole_density_of_states_mass_mₑ": 15, "effective_density_of_valence_states_at_300_K_per_cm3": 1.5e+21, "distance_to_the_next_valence_band_of_its_spin_eV": 0.03}, "structure": {"cell": {"a": 6.369, "b": 8.738, "c": 9.543, "alpha": 103.33, "beta": 100.04, "gamma": 91.41}, "sites": [["Co", "1a", 0, 0, 0], ["H", "2i", 0.0085, 0.8408, 0.198], ["H", "2i", 0.0849, 0.583, 0.3444], ["H", "2i", 0.1543, 0.2566, 0.9329], ["H", "2i", 0.1192, 0.7877, 0.7781], ["H", "2i", 0.1799, 0.1702, 0.4716], ["H", "2i", 0.1454, 0.5648, 0.9138], ["H", "2i", 0.2077, 0.8697, 0.5836], ["H", "2i", 0.2431, 0.4145, 0.3366], ["H", "2i", 0.2673, 0.4443, 0.6039], ["H", "2i", 0.3101, 0.153, 0.6494], ["H", "2i", 0.326, 0.8978, 0.8606], ["H", "2i", 0.3359, 0.914, 0.4436], ["H", "2i", 0.3525, 0.629, 0.5748], ["H", "2i", 0.3542, 0.5879, 0.1627], ["H", "2i", 0.3839, 0.6074, 0.8512], ["H", "2i", 0.4082, 0.7619, 0.1029], ["C", "2i", 0.1288, 0.4834, 0.3932], ["C", "2i", 0.1791, 0.1062, 0.5577], ["C", "2i", 0.1966, 0.9327, 0.4962], ["C", "2i", 0.2169, 0.5427, 0.555], ["C", "2i", 0.3176, 0.5539, 0.9286], ["C", "2i", 0.4247, 0.635, 0.0827], ["O", "2i", 0.0143, 0.8684, 0.3855], ["O", "2i", 0.0185, 0.1933, 0.9094], ["O", "2i", 0.0567, 0.6211, 0.6273], ["O", "2i", 0.1718, 0.8816, 0.8558], ["O", "2i", 0.3515, 0.3889, 0.897], ["Br", "2i", 0.3454, 0.1129, 0.1934]], "relaxed_in": "r²SCAN+rVV10", "starting_structure": "a measured one from the Crystallography Open Database"}, "ground_state": {"method": "r²SCAN+rVV10", "program": "dft", "energy_above_hull_meV_per_atom": 158, "magnetic_order": "antiferromagnetic"}, "notes_on_the_results": {"notes": ["Electrons: 20000 mₑ at 7° from the normal to the ac plane, 40000 at 9° from a and over 100000 at 11° from the normal to the ab plane, with a harmonic mean of 36000. Their density-of-states mass, with all bands and valleys, is 17.9 mₑ. At the edge's own wavevector, the next band of its spin lies 1.22 eV higher. Among the states within 0.1 eV of the edge, that vertical distance falls to about 1.21 eV.", "Holes: 81 mₑ at 10° from [110], 430 at 9° from [1−10] and 3300 at 4° from the normal to the ab plane, with a harmonic mean of 200. Their density-of-states mass, with all bands and valleys, is 15.3 mₑ. At the edge's own wavevector, the next band of its spin lies 0.06 eV lower. Among the states within 0.1 eV of the edge, that vertical distance falls to about 0.03 eV.", "The gap of these bands, 1.94 eV, is well under HSE06's, 4.87, but HSE06 can overstate the gaps of such compounds, so either may be the nearer.", "The magnetic cell is twice as large as the crystal's primitive cell. That folds the bands, so the next band can be the same one, brought from another wavevector.", "The remaining notes are on the crystal's structure and ground state.", "Its volume ends 6% smaller than in the measured structure from which it began. The calculation leaves out thermal and zero-point expansion."], "on_the_method": {"known_error": "We have no test on magnets or on crystals of molecules or on bands as narrow as its electrons' and holes', whose masses depend strongly on the functional, and whose real carriers often hop as small polarons."}}, "run_times": {"this_property": ["r²SCAN+rVV10 single point with band energies, 5 runs (114 atoms, 48 k-points, spin-polarised): from 1.7 min (bands at 1 k-point) to 7.7 min (bands at 320 k-points) on 16 vCPUs, summing to 19 min.", "BoltzTraP2, band interpolation and Boltzmann transport (114 atoms, 6 bands, 36 irreducible k-points): 2 s on 4 vCPUs (Intel Xeon).", "Together these used 5.0 vCPU-hours."]}}